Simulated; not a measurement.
{"formula": "CaRhGa4", "space_group": "Pmma", "property": "relaxed structure and formation energy", "method": {"name": "r²SCAN", "program": "dft", "known_error": "On alloys and other crystals with few anions or none in our tests, it missed measured formation enthalpies by 0.05 eV per atom and volumes by 1.5% on average. Its competing phases and elements may have used any of our builds. Put on one zero, their energies agreed within 0.13 meV per atom in nine of ten, but about one magnetic run in fifty ended in another state."}, "notes": ["A learned potential took the relaxation's first steps, and DFT finished it. No distortion of lower symmetry was looked for, except any that an order of spins or orbitals brings, so the crystal may be unstable against one.", "The hull is built from a list of measured and predicted phases of these elements, in the same method. Most of those were relaxed by a learned potential and then loosely by DFT, which in a few left the potential's cell as it was.", "In our tests the cohesive energies of 22 transition metals missed by 0.4 eV per atom on average, and a compound carries its elements' errors in proportion.", "The states at the Fermi level are averaged over about 0.1 eV.", "A label such as Ga1 counts that element's sites, in the structure's order.", "The formation energy is relative to fcc Ca, fcc Rh and α-Ga.", "Our list of phases has no other structure of this formula, so none was compared."], "structure": {"cell": {"a": 7.861, "b": 3.99, "c": 6.909}, "sites": [["Ca", "2e", 0.25, 0, 0.3833], ["Rh", "2e", 0.25, 0, 0.8093], ["Ga", "2a", 0, 0, 0], ["Ga", "2f", 0.25, 0.5, 0.0584], ["Ga", "4j", 0.0612, 0.5, 0.6888]], "relaxed_in": "r²SCAN", "before_relaxation": {"source": "a calculated one from the Alexandria database", "space_group": "Pmma", "cell": {"a": 7.967, "b": 4.012, "c": 6.974}, "sites": [["Ca", "2e", 0.25, 0, 0.3834], ["Rh", "2e", 0.25, 0, 0.8086], ["Ga", "2a", 0, 0, 0], ["Ga", "2f", 0.25, 0.5, 0.06], ["Ga", "4j", 0.0608, 0.5, 0.6867]]}}, "values": {"formation_energy_eV_per_atom": -0.579, "energy_above_hull_meV_per_atom": 38, "cohesive_energy_eV_per_atom": 3.73, "band_gap_eV": 0.0, "states_at_fermi_level_per_eV_per_atom": 0.21, "unenhanced_sommerfeld_coefficient_mJ_per_K2_per_mol_of_atoms": 0.5, "density_g_per_cm3": 6.47, "volume_Å3_per_atom": 18.06, "magnetic_order": "none", "dimensions_of_bonding": 3, "is_polar": false, "nearest_neighbours_Å": {"Rh–Ga": 2.37, "Ca–Rh": 2.94}, "neighbours": {"Ca": "1 Rh at 2.94 Å and 12 Ga at 3.00 to 3.30 Å", "Rh": "8 Ga (2 at 2.37, 4 at 2.62 and 2 at 2.63 Å) and 1 Ca at 2.94 Å", "Ga1": "2 Rh at 2.37 Å (180° apart), 8 Ga (4 at 2.83 and 4 at 2.97 Å) and 2 Ca at 3.30 Å [distorted cuboctahedron]", "Ga2": "2 Rh at 2.63 Å, 8 Ga (4 at 2.83, 2 at 2.95 and 2 at 3.01 Å) and 2 Ca at 3.00 Å [distorted cuboctahedron]", "Ga3": "2 Rh at 2.62 Å, 6 Ga at 2.78 to 3.01 Å and 4 Ca (2 at 3.20 and 2 at 3.26 Å)"}, "shortest_distances_of_other_pairs_Å": {"Ca–Ca": 3.99, "Rh–Rh": 3.99}, "lowest_mixture_of_other_formulas": [{"formula": "Ca2Rh3Ga9", "space_group": "C2/c", "share_of_atoms": 0.778, "formation_energy_eV_per_atom": -0.653, "structure_is_from": "Alexandria"}, {"formula": "CaGa4", "space_group": "I4/mmm", "share_of_atoms": 0.139, "formation_energy_eV_per_atom": -0.422, "structure_is_from": "the Materials Project"}, {"formula": "CaGa2", "space_group": "P6_3/mmc", "share_of_atoms": 0.083, "formation_energy_eV_per_atom": -0.601, "structure_is_from": "the Materials Project"}], "energy_above_that_mixture_meV_per_atom": 38}, "notes_on_the_results": {"notes": ["The relaxed crystal is itself among the listed phases, one built by analogy with a form of CaRhIn₄.", "No moments survive from a start with parallel spins."]}, "run_times": {"relaxation_and_ground_state": ["The learned potential PET-MAD, first guess at the structure, which DFT may not use (12 atoms): 9 s on 4 vCPUs (AMD EPYC).", "r²SCAN single point, 4 runs (12 atoms): from 8 s (54 k-points, spin-polarised) to 26 s (400 k-points) on 4 vCPUs (AMD EPYC), summing to 72 s.", "r²SCAN relaxation, 2 runs (12 atoms): 9 s (168 k-points, 6 steps) and 24 s (400 k-points, 4 steps) on 16 vCPUs (AMD EPYC).", "r²SCAN single point with band energies (12 atoms, 224 k-points, bands at 198 k-points): 12 s on 16 vCPUs (AMD EPYC).", "Together these used 17 vCPU-minutes."]}}